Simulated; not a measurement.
{"formula": "CsZnRuF6", "space_group": "Imma", "property": "electric field gradients and quadrupole couplings", "method": {"name": "r²SCAN", "program": "dft", "known_error": "In our tests on 74 crystals, none a known magnet or with a U, 83 quadrupole couplings lay typically 10% from the measured ones, but small ones can be far off, and in four salts with nearly degenerate d orbitals Fe's Mössbauer splittings were mostly 1.6 to 3 times too large."}, "notes": ["The gradients are for atoms at rest. Vzz is the tensor's principal value of largest size. A coupling is the size of eQVzz/h, for the isotope's tabulated quadrupole moment Q (Stone, IAEA, INDC(NDS)-0833, 2021). A site's number counts its element's sites in the structure's order.", "The gradients are those of the magnetic state, whose order, uneven filling of the orbitals or slight distortion can give a site a gradient or an asymmetry that the structure's symmetry forbids. Where it makes a site's atoms differ, the largest is given. An NQR line leaves out the hyperfine field of that order, which would split it.", "The remaining notes are on the crystal's structure and ground state.", "r²SCAN can choose the wrong magnetic order, or give one to a crystal that really has none."], "caution": "The crystal's structure or ground state is in some doubt; see the notes after the results.", "values": {"sites": {"Cs": {"Vzz_1e21_V_per_m2": -0.43, "asymmetry": 0.48, "isotope": "133Cs", "quadrupole_coupling_size_MHz": 0.036, "highest_NQR_line_MHz": 0.007}, "Zn": {"Vzz_1e21_V_per_m2": -4.17, "asymmetry": 0.14, "Vzz_axis": "towards a neighbouring F", "isotope": "67Zn", "quadrupole_coupling_size_MHz": 12.3, "highest_NQR_line_MHz": 3.68}, "Ru": {"Vzz_1e21_V_per_m2": -21.2, "asymmetry": 0.18, "isotope": "101Ru", "quadrupole_coupling_size_MHz": 236, "highest_NQR_line_MHz": 70.2}, "F1": {"Vzz_1e21_V_per_m2": 8.87, "asymmetry": 0.39}, "F2": {"Vzz_1e21_V_per_m2": 13.6, "asymmetry": 0.68}, "F3": {"Vzz_1e21_V_per_m2": 12.1, "asymmetry": 0.4}}}, "structure": {"cell": {"a": 7.323, "b": 7.46, "c": 10.57}, "sites": [["Cs", "4e", 0, 0.25, 0.6161], ["Zn", "4c", 0.25, 0.25, 0.25], ["Ru", "4a", 0, 0, 0], ["F", "4e", 0, 0.25, 0.3166], ["F", "4e", 0, 0.25, 0.9215], ["F", "16j", 0.1957, 0.0493, 0.1238]], "relaxed_in": "r²SCAN", "starting_structure": "a calculated one from the Alexandria database"}, "ground_state": {"method": "r²SCAN", "program": "dft", "energy_above_hull_meV_per_atom": 25, "magnetic_order": "antiferromagnetic"}, "notes_on_the_results": {"notes": ["Among the atoms of Zn, Vzz lies along 2 different directions.", "The remaining notes are on the crystal's structure and ground state.", "Without a U, the gap in r²SCAN of a compound with moments on an open d shell can be several times too narrow.", "The ground state leaves out spin–orbit coupling, which is strong on Ru, and can change or remove the moments, and with them the order and any gap."]}, "run_times": {"this_property": ["r²SCAN single point with electric field gradients (18 atoms, 5×5×5 k-mesh, spin-polarised): 37 s on 16 vCPUs (Intel Xeon)."]}}